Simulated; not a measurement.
{"formula": "Sr3Sc2O6", "space_group": "I4/mmm", "property": "point defect", "of": {"defect": "F on O's site", "site": ["O", "8g", 0, 0.5, 0.0826]}, "method": {"name": "HSE06 supercell at one k-point, with the atoms held where r²SCAN left them after a search in PBEsol, and corrected for its size", "program": "VASP 6.6.1, with our DFT code for the band gap and the permittivities, and pydefect 0.10.1 for the correction"}, "notes": ["Only the nearest neighbours are listed, so longer bonds may be left out.", "The remaining notes are on the crystal's structure and ground state.", "The gap in r²SCAN is typically 20 to 30% too narrow, by our tests."], "caution": "Some of these results are doubtful; see the notes after them.", "structure": {"cell": {"a": 4.056, "c": 20.066}, "sites": [["Sr", "2a", 0, 0, 0], ["Sr", "4e", 0, 0, 0.1811], ["Sc", "4e", 0, 0, 0.3986], ["O", "4e", 0, 0, 0.3013], ["O", "8g", 0, 0.5, 0.0826]], "relaxed_in": "r²SCAN", "starting_structure": "a calculated one, made by putting other elements into a structure from the Materials Project or the Crystallography Open Database and relaxing it with the learned potential PET-OMat"}, "values": {"host_band_gap_eV": 4.04, "stable_charges": [1, 0], "further_charges_may_be_stable": true, "transition_levels": [{"charges": "+1/0", "above_valence_band_eV": null, "below_conduction_band_eV": null}]}, "ground_state": {"method": "r²SCAN", "program": "our DFT code", "energy_above_hull_meV_per_atom": 35, "magnetic_order": "none"}, "notes_on_the_results": {"notes": ["Charges from +1 to −1 were calculated, in a supercell of 99 atoms whose images lie 12.2 Å apart. There, at one mean-value k-point, away from Γ, VASP relaxed ten defect structures with PBEsol, and then, with r²SCAN, the best at each charge that the defect held. A relaxation stops, often at its first step in the second functional, once it is predicted to gain under 4 meV more in the first or 8 meV in the second, and that gain is counted. One that runs out of steps may have up to 50 meV left. The size correction (after Kumagai and Oba) uses a static permittivity of 14 to 30 by axis. Of two sites it is on the one that is lowest at a charge of +1, by 0.27 eV in PBEsol. Its other charges were started only there, and on another site its levels may differ.", "VASP then ran HSE06 on two of the defect's structures and on the perfect cell, with the atoms held. Those are the states that were stable in r²SCAN or might become so, and the hybrid hasn't tested any other charge. The valence-band top is the perfect cell's highest level, moved by r²SCAN's step from its k-point to the true top, and the gap of 4.0 eV is HSE06's by our DFT code.", "As the Fermi level rises through the gap, the defect's charge goes from +1 to 0. (+1/0) isn't settled: at a charge of 0, the study in r²SCAN, with self-interaction taken out, traps its electron, and the hybrid binds it less than that study does, and by under 0.6 eV if at all, on a structure from that study. It isn't known whether the defect can turn negative.", "Counting from the valence-band top, the study from r²SCAN's energies, in the same gap, has (+1/0) at 3.62 eV. That study's energy at a charge of 0 isn't plain r²SCAN's, whose self-interaction tends to spread a carrier. The trapped electron's energy is taken from its orbital, as calculated in the same structure without that carrier. Not all of that study's levels are settled.", "At a charge of +1, it has 2 Sc at 2.15 Å and 2 Sr at 2.61 Å, where O had 2 Sc at 2.06 Å and 2 Sr at 2.62 Å.", "With self-interaction taken out, the study in r²SCAN traps an electron 0.43 eV from the conduction-band bottom, at a charge of 0. Methods can differ by half an eV or more on such a carrier, even on one structure.", "At a charge of −1 the extra electrons spread widely from each of the search's usual starting structures that settled in PBEsol, whose conduction band lies too low. So three distorted starting structures were relaxed again at a k-point where that band lies 0.34 eV higher. None gave a settled structure with those electrons localised in the gap. A DX centre isn't ruled out.", "These further numbers aren't settled. A state at a charge of 0 isn't counted, since a carrier is bound less than in r²SCAN with its self-interaction taken out. If it is counted, then by HSE06's own states, at +1 and 0, (+1/0) lies 0.24 eV below the conduction-band bottom.", "No starting structure put a second electron into the first one's distortion, so a state with two may lie lower than any here, which would deepen its level or add one.", "HSE06 often makes so wide a gap too narrow, by a few tenths of an eV or, in the widest, by over 2 eV, so levels may lie further from one edge or both than is given, and one just inside the true gap may be missed."], "on_the_method": {"known_error": "Twenty donors' levels were 0.13 eV from measured ones on average, but the eight deeper than 0.1 eV were 0.3 off and the worst 1.2."}}, "run_times": {"this_property": ["Our DFT code, r²SCAN single point (11 atoms, 64 k-points): 7 s on 4 vCPUs (AMD EPYC).", "Our DFT code, HSE06 single point with band energies (11 atoms, 49 k-points, bands at 2 k-points): 30 s on 16 vCPUs (AMD EPYC).", "Our DFT code, r²SCAN single point with band energies (11 atoms, 147 k-points, bands at 4 k-points): 10 s on 4 vCPUs (AMD EPYC).", "Our DFT code, r²SCAN DFPT Γ-point phonons, permittivity and Born charges with their ground state (11 atoms, 64 k-points, further k-points of its own for the field's response): 15 s on 16 vCPUs (AMD EPYC).", "pydefect, finite-size charge corrections, 13 runs: 2 to 3 s each on 4 vCPUs, summing to 30 s.", "Its runs, timed or not, include those on the perfect crystal, and the semilocal search for the defect's structures."]}}